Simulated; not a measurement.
{"formula": "ZnGa2O4", "space_group": "Fd-3m", "property": "the band gap in the modified Becke–Johnson potential, a semilocal stand-in for a hybrid", "method": {"name": "the mBJ potential, starting from the crystal as relaxed in r²SCAN", "program": "VASP 6.6.1", "run_in": "mBJ", "in_general": "Tran and Blaha's potential (2009) is made for gaps. It is self-consistent on the ground state's structure and magnetic order, without spin–orbit coupling. In our tests against measured gaps, it erred by 0.2 eV without bias for 29 common s–p semiconductors, where r²SCAN was 0.55 too low. mBJ averaged 0.7 too low for wide-gap insulators, 0.4 for empty d shells and 1.3 for copper(I). Open d shells can be far off. VASP gives the potential and its levels, and our own scripts find the band edges.", "caveats": ["The authors of mBJ fitted its two parameters to the measured band gaps of 23 solids, and this crystal may have been among them."]}, "values": {"band_gap_in_mBJ_in_eV": 4.71, "excess_of_the_least_direct_gap_over_the_band_gap_in_mBJ_in_eV": 0.04}, "structure": {"origin_choice": 2, "cell": {"a": 8.328}, "sites": [["Zn", "8a", 0.125, 0.125, 0.125], ["Ga", "16d", 0.5, 0.5, 0.5], ["O", "32e", 0.2616, 0.2616, 0.2616]], "relaxed_in": "r²SCAN", "starting_structure": "a calculated one from the Materials Project"}, "notes_on_the_results": {"notes": ["Band gap in mBJ, by VASP, on the structure that r²SCAN gave: 4.71 eV, indirect, from a point near k = (0.56, 0.56, 0) to Γ. The least direct gap is 4.76 eV, at Γ. Here k is in the reciprocal axes of the conventional cell.", "The potential's strength c, which follows from the cell's mean of |∇ρ|/ρ, is 1.42. Becke and Johnson's own potential has c = 1.", "Band gap in r²SCAN itself, by our DFT code in the ground state: 3.24 eV, indirect, from a point near k = (0.56, 0.56, 0) to Γ."]}, "run_times": {"this_calculation": ["VASP, mBJ ground state and band-edge search (14 atoms, 4×4×4 k-mesh): 92 s on 16 vCPUs (AMD EPYC)."]}}